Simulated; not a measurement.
{"formula": "NaBaPdH3", "space_group": "P6_3/mmc", "property": "spin–orbit splittings at the band edges", "method": {"name": "r²SCAN with spin–orbit coupling", "program": "dft", "known_error": "In our tests on 11 semiconductors with no atom heavier than tellurium, r²SCAN's split-off energies were typically 5% under the measured ones (in Carrier and Wei, arXiv:cond-mat/0403409), while its gaps are usually too narrow, and its spin splittings have had only one test against measurement (Sakano et al., arXiv:1205.3005)."}, "notes": ["The bands, and so the gap, were made self-consistent with spin–orbit coupling, with no atom moved.", "The crystal has an inversion, which with time reversal keeps every level twofold, so no band's spins are split.", "Coordinates of k are in the reciprocal axes of the conventional cell.", "The remaining notes are on the crystal's structure and ground state.", "The gap in r²SCAN is typically 20 to 30% too narrow, by our tests."], "values": {"r²SCAN_gap_without_the_coupling_eV": 1.84, "r²SCAN_gap_with_the_coupling_eV": 1.84, "valence_top_at": "M", "conduction_bottom_at": "near k = (0.5, 0, 0.44)", "valence_spin_splitting_meV": 0, "valence_spin_splitting_coefficient_α_eV_Å": 0, "conduction_spin_splitting_meV": 0, "conduction_spin_splitting_coefficient_α_eV_Å": 0}, "structure": {"cell": {"a": 6.066, "c": 6.055}, "sites": [["Na", "2a", 0, 0, 0], ["Ba", "2c", "1/3", "2/3", 0.25], ["Pd", "2d", "1/3", "2/3", 0.75], ["H", "6h", 0.8312, 0.6624, 0.25]], "relaxed_in": "r²SCAN", "starting_structure": "a measured one from the Crystallography Open Database"}, "ground_state": {"method": "r²SCAN", "program": "dft", "energy_above_hull_meV_per_atom": 0, "magnetic_order": "none"}, "notes_on_the_results": {"notes": ["Without the coupling, neither edge is a threefold level that lies clear of the other bands, so no split-off energy is given."]}, "run_times": {"this_property": ["r²SCAN+SOC single point with band energies (12 atoms, 4×4×4 k-mesh, with a search for the band edges over many further k-points): 6 s on 16 vCPUs (Intel Xeon)."]}}